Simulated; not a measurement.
{"formula": "Sm2O3", "space_group": "C2/m", "property": "the band gap in LAK, TASK, mTASK or HLE17, semilocal stand-ins for a hybrid", "method": {"name": "a meta-GGA made for gaps, starting from the crystal as relaxed in r²SCAN", "program": "VASP 6.6.1", "settings": {"functional": "mTASK"}, "run_in": "mTASK", "in_general": "Each meta-GGA is self-consistent on the ground state's structure and magnetic order, without spin–orbit coupling. In our tests against measured gaps, mean errors for s–p semiconductors and wide-gap insulators were: TASK +0.1 and −0.5 eV, mTASK +0.4 and +0.5, LAK −0.2 and −2.4, HLE17 −0.3 and −1.7, and r²SCAN −0.6 and −2.5. All were low for oxides with empty d shells, and TASK averaged −0.7 in oxides and fluorides. VASP gives the levels, and our own scripts find the band edges. Any check in GPAW calls Libxc through a wrapper of our own for LAK and HLE17, and makes some of its PAW files afresh.", "caveats": ["Our PAW files hold the 4f electrons of Sm in the core, as those of a trivalent ion, so its 4f moments and levels are left out unless a method treats that shell by name."]}, "structure": {"cell": {"a": 14.233, "b": 3.614, "c": 8.856, "beta": 99.92}, "sites": [["Sm", "4i", 0.1348, 0, 0.4879], ["Sm", "4i", 0.1904, 0, 0.1377], ["Sm", "4i", 0.4663, 0, 0.188], ["O", "2a", 0, 0, 0], ["O", "4i", 0.027, 0, 0.6558], ["O", "4i", 0.2963, 0, 0.3744], ["O", "4i", 0.3248, 0, 0.0279], ["O", "4i", 0.3712, 0, 0.7155]], "relaxed_in": "r²SCAN", "starting_structure": "a measured one from the Crystallography Open Database"}, "values": {"band_gap_in_mTASK_in_eV": 5.58, "excess_of_the_least_direct_gap_over_the_band_gap_in_mTASK_in_eV": 0.14}, "notes_on_the_results": {"notes": ["Band gap in mTASK, by VASP, on the structure that r²SCAN gave: 5.58 eV, indirect, from Γ to the zone-boundary point k = (1, 0, 0). The least direct gap is 5.71 eV, at a point near k = (0.88, 0, −0.06). Here k is in the reciprocal axes of the conventional cell.", "Band gap in r²SCAN itself, by our DFT code in the ground state: 4.28 eV, indirect, from Γ to the zone-boundary point k = (1, 0, 0)."]}, "run_times": {"this_calculation": ["VASP, mTASK ground state and band-edge search (15 atoms, 60 k-points): 5.3 min on 16 vCPUs (AMD EPYC)."]}}